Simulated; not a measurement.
{"title": "an adsorbed MoOF₃ taking F from the terrace, and leaving as MoOF₄, on Mo(110) with 9 F on the cell's terrace", "sort": "a metal adatom's uptake of a ligand, and its desorption", "process": "chemical etching, by neutral molecules or atoms in a vacuum, with no ions, light or solvent", "equation": "*MoOF₃ + *F → MoOF₄(g)", "notation": "A star marks an atom or group that is bound to the metal, and (g) one molecule in the gas. The adatom is written with every ligand that touches it, whether or not that also touches the terrace.", "surface": "Mo(110), with one Mo adatom as *MoOF₃, and 9 further F on the terrace in each cell (8.0 per nm²). A learned potential relaxed 240 arrangements, and DFT 3 of the lowest that have just those ligands on the adatom, a further F near it and a whole terrace. The lowest that kept those ligands and the terrace in DFT began the search for paths. But the energies count from a form that r²SCAN+rVV10 puts about 0.14 eV lower. It came from a later check, which compared the minima that DFT had already met with any new ones that a learned potential proposed and DFT relaxed, with the further F at any distance. Another may be lower still.", "series": [{"series": "A metal's adatom takes a ligand from the terrace and desorbs (the element that it takes: F; the atoms of that element that it already has: 3; its other ligands, which are O atoms: 1; the atoms of that element on the cell's terrace: 9)", "what_changes": "the metal and its face", "here": "Mo on Mo(110)"}, {"series": "A metal's adatom takes a ligand from the terrace and desorbs (the metal and its face: Mo on Mo(110); the element that it takes: F; its other ligands, which are O atoms: 1; the atoms of that element on the cell's terrace: 9)", "what_changes": "the atoms of that element that it already has", "here": 3}, {"series": "A metal's adatom takes a ligand from the terrace and desorbs (the metal and its face: Mo on Mo(110); the element that it takes: F; the atoms of that element that it already has: 3; the atoms of that element on the cell's terrace: 9)", "what_changes": "its other ligands, which are O atoms", "here": 1}, {"series": "A metal's adatom takes a ligand from the terrace and desorbs (the metal and its face: Mo on Mo(110); the element that it takes: F; the atoms of that element that it already has: 3; its other ligands, which are O atoms: 1)", "what_changes": "the atoms of that element on the cell's terrace", "here": 9}], "method": {"slab": "The slab was cut from the bulk crystal, with 4 atomic layers. The lowest 2 are held at the bulk's places. For this record DFT relaxed all but the 32 held atoms of the slab's 78 (Mo₆₅OF₁₂), in a periodic cell of 10.89 by 10.89 Å at 109° (1.12 nm²) that is 22.5 Å high.", "dft": "Plane-wave PAW DFT, with a cutoff of 570 eV (around which the plane waves fade out), a 3×3 mesh of k-points centred on Γ, Gaussian smearing of 0.2 eV and a dipole correction. Each gas is one molecule in a box, at the same cutoff. Structures were converged on r²SCAN+rVV10's own forces, to 0.03 eV/Å unless a doubt says otherwise, by our optimiser, in which a learned potential only chooses the next point. Each energy is then a single point with a search for lower electronic states, magnetic ones included. The values in rev-vdW-DF2 and RPBE are such single points on r²SCAN+rVV10's structures, and not those methods' own minima or saddles. RPBE has no dispersion term, so can put a state that dispersion binds, as it does a large adsorbed molecule, far too high.", "search": "Paths were searched with the potential PET-MAD (PET-MAD-S 1.6, learned from r²SCAN without spin), with D3(BJ) added. From 8 choices of reacting atoms it relaxed 389 poses with the bonds half made, tried to climb from 25 of them to saddles, and drove the bonds from 40 other starts, and found 59 paths, repeats included. The choices were of these sorts: with F pulled along the terrace; with F pulled off the terrace. 7 of the lowest paths were then tried in DFT. Each saddle has a negative curvature in DFT, and was followed down on both sides. A lower path, or another reaction altogether, may exist. Beside those counts, a second search from 56 new starts, with another learned potential, offered DFT three further paths. DFT's choice at that stage came from it. A further search with the first potential set a terrace's F down all around the group, and pulled it in from 7 places where it came to rest. That gave no path, or none that looked clearly better, for DFT to follow. The path from those searches leaves out a move of over 1 Å on the terrace. So a learned potential tried 255 hops, turns and uptakes, in search of a whole route, with any minima that the terrace's symmetry or an exchange of like atoms relates taken as one. DFT sized 1 route, by a few steps of relaxation at new minima, and across the proposed modes of new saddles. The record gives the best that DFT then followed, with each saddle converged and followed down on both sides. ", "zero_point_terms": "They are harmonic, from the vibrations of 10 atoms at and around the reacting bonds, with all the others held.", "warnings": "The optimiser's points go through the program's interface for dynamics, which can warn of a trajectory's energy whenever the search jumps to an unrelated structure. A real change of electronic state at a given structure shows against its single point, and is then listed as a doubt."}, "known_errors": ["This sort of step hasn't been checked against measurements. In a related check of 14 measured bonds of H, O, Cl and I atoms to metals, r²SCAN+rVV10 overbound by a mean 12% (28% in the four with a halogen), where RPBE erred by 5%.", "In 25 such steps whose site and path were searched again, from other seeds and harder, the barrier moved by a mean 0.09 eV (16%). It fell by 0.1 to 0.2 eV in four, and rose by 0.1 to 0.5 eV in six. ", "Energies are electronic ones, extrapolated to no smearing, with no zero-point, thermal or entropy terms and no spin–orbit coupling. They hold for this slab and coverage, and the slab's size wasn't varied for this case.", "The adatom stands for one that a step edge, an ion or earlier etching has supplied, and the cost of making it isn't included. Real metals often etch through a thicker reacted layer, or as dimers and trimers, which weren't calculated."], "doubts": ["Some of these results are doubtful; see the notes after them."], "reacting_bonds": {"mechanism_searched": "The adatom binds one more F, which may also stay bound to the terrace. The path ends at the adsorbed MoOF₄, if that has a minimum, and the desorption is then given only as an energy.", "bonds_to_form": ["Mo65–F71"], "bonds_free_to_break_or_stay": ["Mo54–F71", "Mo55–F71", "Mo59–F71"]}, "outcome": "Two saddles were found on the path. The step's largest rise is from the surface before the step to the products apart. The path's end is barely a minimum, and would hardly last. At the path's end the new ligand is on 1 terrace atom.", "values": [{"quantity": "barrier", "definition": "The energy of saddle 2 less that of the surface before the step. It's the path's largest rise from a minimum to a later saddle.", "eV": {"r²SCAN+rVV10": 0.75, "rev-vdW-DF2": 0.75, "RPBE": 0.9}, "agreement": "The slab's 2 methods with dispersion span 0.00 eV, or 0% of r²SCAN+rVV10's value.", "zero_point_term_to_add_eV": {"r²SCAN+rVV10": 0.0}}, {"quantity": "reverse barrier", "definition": "The energy of saddle 2 less that of the path's end. It's the largest such rise on the way back from the path's end, from a minimum that has the new bond, and before any clearly lower one that lacks it.", "eV": {"r²SCAN+rVV10": 0.02, "rev-vdW-DF2": 0.02, "RPBE": 0.02}, "agreement": "The slab's 2 methods with dispersion span 0.00 eV.", "zero_point_term_to_add_eV": {"r²SCAN+rVV10": -0.02}}, {"quantity": "largest rise", "definition": "Each method's own largest rise from one state to a later one, between the reactants and the products, among the states that it calculated. In r²SCAN+rVV10 it's from the surface before the step to the products apart.", "eV": {"r²SCAN+rVV10": 4.31, "rev-vdW-DF2": 3.46, "RPBE": 1.5}, "agreement": "The slab's 2 methods with dispersion span 0.85 eV, or 20% of r²SCAN+rVV10's value.", "zero_point_term_to_add_eV": {"r²SCAN+rVV10": 0.01}}, {"quantity": "reaction energy", "definition": "The energy of the products apart less that of the surface before the step. It's negative where the step releases energy. The surface after is the lowest of 3 relaxed forms.", "eV": {"r²SCAN+rVV10": 4.31, "rev-vdW-DF2": 3.46, "RPBE": 1.5}, "agreement": "The slab's 2 methods with dispersion agree on the sign, and span 0.85 eV, or 20% of r²SCAN+rVV10's value. RPBE, without dispersion, has the same sign as r²SCAN+rVV10.", "zero_point_term_to_add_eV": {"r²SCAN+rVV10": 0.01}}, {"quantity": "reaction energy before anything leaves", "definition": "The energy of the path's end less that of the surface before the step. The path's end may not be the adsorbed product's lowest form.", "eV": {"r²SCAN+rVV10": 0.73, "rev-vdW-DF2": 0.73, "RPBE": 0.88}, "agreement": "The slab's 2 methods with dispersion agree on the sign, and span 0.00 eV, or 0% of r²SCAN+rVV10's value. RPBE, without dispersion, has the same sign as r²SCAN+rVV10.", "zero_point_term_to_add_eV": {"r²SCAN+rVV10": 0.02}}, {"quantity": "desorption energy of what leaves", "definition": "The energy of the products apart less that of the path's end. It includes the surface's relaxation afterwards, and no barrier to it was searched for. The path's end may not be the adsorbed product's lowest form.", "eV": {"r²SCAN+rVV10": 3.58, "rev-vdW-DF2": 2.73, "RPBE": 0.62}, "agreement": "The slab's 2 methods with dispersion agree on the sign, and span 0.85 eV, or 24% of r²SCAN+rVV10's value. RPBE, without dispersion, has the same sign as r²SCAN+rVV10.", "zero_point_term_to_add_eV": {"r²SCAN+rVV10": -0.01}}, {"quantity": "reaction energy to the lowest adsorbed product found", "definition": "The energy of the lowest adsorbed product found, less that of the surface before the step. It came from a later check, which compared the minima that DFT had already met with any new ones that a learned potential proposed and DFT relaxed. No path to it is given. In it the adatom is on 3 terrace atoms, and has F at 1.87 Å (clear of the terrace), F at 1.99 Å (on 1 terrace atom), F at 2.02 Å (on 1 terrace atom), F at 2.12 Å (on 1 terrace atom) and O at 2.12 Å (on 3 terrace atoms).", "eV": {"r²SCAN+rVV10": 0.54, "rev-vdW-DF2": 0.44, "RPBE": 0.41}, "agreement": "The slab's 2 methods with dispersion agree on the sign, and span 0.10 eV, or 19% of r²SCAN+rVV10's value. RPBE, without dispersion, has the same sign as r²SCAN+rVV10."}, {"quantity": "desorption energy from the lowest adsorbed product found", "definition": "The energy of the products apart less that of this adsorbed product. No barrier to it was searched for.", "eV": {"r²SCAN+rVV10": 3.78, "rev-vdW-DF2": 3.01, "RPBE": 1.09}, "agreement": "The slab's 2 methods with dispersion agree on the sign, and span 0.77 eV, or 20% of r²SCAN+rVV10's value. RPBE, without dispersion, has the same sign as r²SCAN+rVV10."}], "rate_constants": {"about": "log₁₀ of rates in s⁻¹ over one saddle at one site, by harmonic transition-state theory. Each takes its method's energies, and r²SCAN+rVV10's quantum vibrations of the atoms that the zero-point terms cover, with those under 50 cm⁻¹ raised to that. The spread is that of the methods with dispersion. It isn't the whole error, since tunnelling, other paths, anharmonic motion and the other atoms' entropy are left out. None is given where a barrier is too low for the theory, or from a molecule that the method binds by under 3kT. They haven't been checked against measurements, and aren't rates of growth or etching.", "tables": [{"of": "From the surface before the step over saddle 2. The products lie above this saddle, so the whole step can be far slower.", "rates": [{"celsius": 25, "log10_per_second": {"r²SCAN+rVV10": -0.7, "rev-vdW-DF2": -0.8, "RPBE": -3.4}, "spread_in_decades": 0.1}, {"celsius": 250, "log10_per_second": {"r²SCAN+rVV10": 4.7, "rev-vdW-DF2": 4.7, "RPBE": 3.2}, "spread_in_decades": 0.0}, {"celsius": 600, "log10_per_second": {"r²SCAN+rVV10": 7.6, "rev-vdW-DF2": 7.6, "RPBE": 6.7}, "spread_in_decades": 0.0}]}]}, "notes": ["In the surface after the step the other adsorbed F atoms are in the lowest arrangement that was relaxed for this record, so the energies to the gas include their rearranging."], "states": {"about": "All of these are r²SCAN+rVV10's, unless a key names another method. An atom's number is its place in the cell, and a bonded neighbour is any atom within about 1.3 times the sum of the covalent radii, which at a saddle can be a mere contact. Energies count from the surface before the step, with any arriving gas far away. An imaginary wavenumber is from DFT's curvature along a direction that the optimiser's model gave, so its size is a lower limit. Atoms' moments are Hirshfeld's. Where a molecule has no bound empty level, its LUMO is a state of its box. A d band's centre is taken from 10 eV below the Fermi level to 5 eV above. The dipole is the whole cell's, and is positive where its positive end is on top.", "in_order": [{"state": "the surface before the step", "is": "a minimum", "energy_eV": 0.0, "lengths_Å": {"Mo65–F71": 3.82, "Mo54–F71": 2.53, "Mo55–F71": 2.11, "Mo59–F71": 2.18}, "bonded_neighbours_Å": {"Mo54": "O66 2.03, F71 2.53, 11 Mo at 2.59 to 3.16", "Mo55": "F71 2.11, F76 2.22, 10 Mo at 2.53 to 3.32", "Mo59": "F71 2.18, F78 2.25, 10 Mo at 2.54 to 3.25", "Mo65": "F69 1.87, F67 2.03, F68 2.05, O66 2.09, Mo49 2.47, Mo53 2.70, Mo54 2.81, Mo50 3.21", "F71": "Mo55 2.11, Mo59 2.18, Mo54 2.53"}, "bader_charges_e": {"Mo54": 0.41, "Mo55": 0.46, "Mo59": 0.42, "Mo65": 1.46, "F71": -0.72}, "moments_muB": {"cell": 0.35, "Mo54": -0.02, "Mo55": 0.0, "Mo59": -0.01, "Mo65": 0.44, "F71": 0.0}, "work_function_eV": 5.58, "d_band_centres_from_the_fermi_level_eV": {"Mo54": -0.54, "Mo55": -0.5, "Mo59": -0.49, "Mo65": -0.22}, "dipole_e_Å": -0.5}, {"state": "the path's start", "is": "a minimum", "energy_eV": 0.0, "lengths_Å": {"Mo65–F71": 3.82, "Mo54–F71": 2.53, "Mo55–F71": 2.11, "Mo59–F71": 2.18}}, {"state": "saddle 1", "is": "a saddle", "energy_eV": 0.18, "lengths_Å": {"Mo65–F71": 3.7, "Mo54–F71": 2.46, "Mo55–F71": 2.11, "Mo59–F71": 2.2}, "angles_deg": {"Mo54–F71–Mo65": 47, "Mo55–F71–Mo65": 101, "Mo59–F71–Mo65": 120}, "imaginary_wavenumber_per_cm": 130, "bonded_neighbours_Å": {"Mo54": "O66 2.03, F71 2.46, 11 Mo at 2.62 to 3.24", "Mo55": "F71 2.11, F76 2.21, 10 Mo at 2.54 to 3.32", "Mo59": "F71 2.20, F78 2.24, 10 Mo at 2.55 to 3.26", "Mo65": "F69 1.94, F67 2.02, F68 2.05, O66 2.11, Mo49 2.48, Mo53 2.61, Mo54 2.69, Mo50 3.19", "F71": "Mo55 2.11, Mo59 2.20, Mo54 2.46"}, "bader_charges_e": {"Mo54": 0.45, "Mo55": 0.45, "Mo59": 0.41, "Mo65": 1.36, "F71": -0.72}, "moments_muB": {"cell": 0.32, "Mo54": -0.03, "Mo55": 0.0, "Mo59": -0.01, "Mo65": 0.37, "F71": 0.0}, "work_function_eV": 5.27, "dipole_e_Å": -0.31}, {"state": "intermediate 1", "is": "a minimum", "energy_eV": 0.1, "lengths_Å": {"Mo65–F71": 3.62, "Mo54–F71": 2.44, "Mo55–F71": 2.11, "Mo59–F71": 2.21}, "bonded_neighbours_Å": {"Mo54": "O66 2.04, F71 2.44, 11 Mo at 2.63 to 3.32", "Mo55": "F71 2.11, F76 2.21, 10 Mo at 2.54 to 3.31", "Mo59": "F71 2.21, F78 2.23, 10 Mo at 2.56 to 3.26", "Mo65": "F69 2.01, F67 2.02, F68 2.05, O66 2.09, Mo49 2.49, Mo53 2.58, Mo54 2.63, Mo50 3.16", "F71": "Mo55 2.11, Mo59 2.21, Mo54 2.44"}, "bader_charges_e": {"Mo54": 0.46, "Mo55": 0.45, "Mo59": 0.4, "Mo65": 1.3, "F71": -0.72}, "moments_muB": {"cell": 0.51, "Mo54": -0.05, "Mo55": 0.0, "Mo59": -0.01, "Mo65": 0.58, "F71": 0.0}, "work_function_eV": 5.12, "dipole_e_Å": -0.22, "other_bonds_since_the_reactants": "Mo49–F69 formed"}, {"state": "saddle 2", "is": "a saddle", "energy_eV": 0.75, "lengths_Å": {"Mo65–F71": 2.39, "Mo54–F71": 2.2, "Mo55–F71": 2.26, "Mo59–F71": 3.26}, "angles_deg": {"Mo54–F71–Mo65": 67, "Mo55–F71–Mo65": 124, "Mo59–F71–Mo65": 123}, "imaginary_wavenumber_per_cm": 94, "bonded_neighbours_Å": {"Mo54": "O66 2.05, F71 2.20, 11 Mo at 2.54 to 3.42", "Mo55": "F76 2.18, F71 2.26, 10 Mo at 2.54 to 3.33", "Mo59": "F78 2.22, 10 Mo at 2.57 to 3.17", "Mo65": "F68 2.00, F69 2.00, F67 2.04, F71 2.39, O66 2.08, Mo54 2.54, Mo49 2.68, Mo53 2.78, Mo50 3.01", "F71": "Mo54 2.20, Mo55 2.26, Mo65 2.39"}, "bader_charges_e": {"Mo54": 0.48, "Mo55": 0.43, "Mo59": 0.22, "Mo65": 1.44, "F71": -0.72}, "work_function_eV": 5.12, "dipole_e_Å": -0.22, "other_bonds_since_the_reactants": "Mo49–F69 formed, and Mo50–F72 parted"}, {"state": "the path's end", "is": "a minimum", "energy_eV": 0.73, "lengths_Å": {"Mo65–F71": 2.1, "Mo54–F71": 2.21, "Mo55–F71": 2.65, "Mo59–F71": 3.49}, "bonded_neighbours_Å": {"Mo54": "O66 2.05, F71 2.21, 11 Mo at 2.54 to 3.43", "Mo55": "F76 2.19, 10 Mo at 2.55 to 3.26", "Mo59": "F78 2.22, 10 Mo at 2.56 to 3.17", "Mo65": "F69 2.02, F68 2.03, F67 2.03, F71 2.10, O66 2.13, Mo54 2.54, Mo49 2.69, Mo53 2.78, Mo50 3.00", "F71": "Mo65 2.10, Mo54 2.21"}, "bader_charges_e": {"Mo54": 0.49, "Mo55": 0.31, "Mo59": 0.22, "Mo65": 1.48, "F71": -0.7}, "work_function_eV": 5.16, "dipole_e_Å": -0.25, "other_bonds_since_the_reactants": "Mo49–F69 formed, and Mo50–F72 parted"}, {"state": "the surface after the step", "is": "a minimum", "bonded_neighbours_Å": {"Mo54": "F73 2.33, F78 2.33, 10 Mo at 2.53 to 3.26", "Mo55": "F70 2.10, 10 Mo at 2.53 to 3.14", "Mo59": "F78 2.33, F74 2.33, 10 Mo at 2.53 to 3.25"}, "bader_charges_e": {"Mo54": 0.35, "Mo55": 0.23, "Mo59": 0.35}, "work_function_eV": 4.88, "dipole_e_Å": -0.05}, {"state": "the leaving gas", "is": "a molecule of MoOF₄", "lengths_Å": {"Mo65–F71": 1.84}, "bonded_neighbours_Å": {"Mo65": "O66 1.65, F68 1.84, F69 1.84, F71 1.84, F67 1.84", "F71": "Mo65 1.84"}, "bader_charges_e": {"Mo65": 3.0, "F71": -0.58}, "homo_lumo_gap_eV": {"r²SCAN+rVV10": 4.72}}]}, "structures": {"about": "Positions in Å of the reacting groups and the atoms that hold them, with the vacuum along +z. The minima and saddles are r²SCAN+rVV10's. The slab is periodic in its plane, so two bonded atoms may be printed a cell apart.", "the path's start": "Mo49 3.73 5.07 12.57; Mo50 2.81 7.73 12.82; Mo53 6.46 5.03 12.68; Mo54 5.41 7.74 12.49; Mo55 4.53 10.20 12.64; Mo58 8.15 7.66 12.67; Mo59 7.43 10.12 12.65; Mo65 4.82 5.98 14.60; O66 6.58 6.84 13.88; F67 6.25 4.55 14.81; F68 3.57 7.59 14.83; F69 3.79 5.17 15.94; F71 5.91 9.61 14.13", "saddle 1": "Mo49 3.68 5.02 12.61; Mo50 2.82 7.74 12.79; Mo53 6.46 5.08 12.70; Mo54 5.45 7.74 12.53; Mo55 4.53 10.20 12.63; Mo58 8.18 7.68 12.67; Mo59 7.44 10.12 12.65; Mo65 4.88 6.04 14.54; O66 6.69 6.91 13.91; F67 6.24 4.58 14.84; F68 3.62 7.64 14.80; F69 3.39 4.98 15.20; F71 5.89 9.57 14.12", "saddle 2": "Mo49 3.60 5.01 12.65; Mo50 2.80 7.65 12.60; Mo53 6.36 5.07 12.76; Mo54 5.52 7.83 12.51; Mo55 4.51 10.16 12.69; Mo58 8.15 7.74 12.64; Mo59 7.44 10.21 12.54; Mo65 4.78 6.50 14.54; O66 6.71 6.93 13.90; F67 5.98 4.89 14.91; F68 3.08 7.53 14.75; F69 3.52 4.96 14.78; F71 5.15 8.85 14.42", "the path's end": "Mo49 3.59 5.01 12.65; Mo50 2.80 7.66 12.61; Mo53 6.34 5.06 12.76; Mo54 5.52 7.85 12.54; Mo55 4.56 10.21 12.61; Mo58 8.15 7.76 12.64; Mo59 7.44 10.21 12.54; Mo65 4.76 6.50 14.56; O66 6.74 6.87 13.86; F67 5.95 4.89 14.93; F68 3.00 7.48 14.74; F69 3.48 4.95 14.76; F71 5.15 8.56 14.60"}, "notes_on_the_results": {"doubts": ["The single point of the surface before the step has a force of 0.14 eV/Å, where the run that made its structure had 0.02. That run had no spin, and the single point has moments.", "The single point of the path's start has a force of 0.14 eV/Å, where the run that made its structure had 0.02. That run had no spin, and the single point has moments.", "The single point of saddle 1 has a force of 0.13 eV/Å, where the run that made its structure had 0.02. That run had no spin, and the single point has moments.", "The single point of intermediate 1 has a force of 0.36 eV/Å, where the run that made its structure had 0.02. That run had no spin, and the single point has moments."]}, "run_times": ["search for an adatom's site with the learned potential PET-MAD and D3(BJ), 2 runs (78 atoms): 906 to 1,275 s each on 16 vCPUs (AMD EPYC).", "r²SCAN+rVV10 relaxation, with the learned potential PET-MAD choosing the steps, 11 runs (72 to 78 atoms): 143 to 535 s each on 16 vCPUs (AMD EPYC, AMD EPYC 9755, Intel Xeon).", "r²SCAN+rVV10 single point, with a search for lower electronic states, 19 runs (72 to 78 atoms): 595 to 3,348 s each on 16 vCPUs (AMD EPYC, AMD EPYC 9755, Intel Xeon).", "r²SCAN+rVV10 relaxations of a molecule in the DFT code, from several shapes and spins (6 atoms): 130 s on 8 vCPUs (AMD EPYC).", "starts for a second search with the learned potential PET-MAD and D3(BJ), 2 runs (78 atoms): 197 to 366 s each on 8 vCPUs (AMD EPYC).", "searches for saddles and their ends with a learned potential, and not DFT, 7 runs (78 atoms): 33 to 217 s each on one shared H100.", "single points on a second search's paths with the learned potential PET-MAD and D3(BJ), 2 runs (78 atoms): 128 to 136 s each on 4 vCPUs (AMD EPYC, Intel Xeon).", "search for the step's paths with the learned potential PET-MAD and D3(BJ), 2 runs (78 atoms): 1,452 to 1,797 s each on 16 vCPUs (AMD EPYC).", "r²SCAN+rVV10 search for saddles and their ends in the DFT code, with the learned potential PET-MAD choosing the steps, 2 runs (78 atoms): 5,179 to 9,465 s each on 16 vCPUs (AMD EPYC, AMD EPYC 9755).", "relaxations with the learned potential PET-MAD and D3(BJ) (72 atoms): 613 s on 8 vCPUs (AMD EPYC).", "r²SCAN+rVV10 relaxation of a molecule in the DFT code, with the learned potential PET-MAD choosing the steps, 2 runs (6 atoms): 39 s each on 8 vCPUs (AMD EPYC).", "r²SCAN+rVV10 single point of a molecule in the DFT code, with a search for lower electronic states, 2 runs (6 atoms): 37 to 50 s each on 8 vCPUs (AMD EPYC).", "rev-vdW-DF2 single point of a molecule in the DFT code, with a search for lower electronic states (6 atoms): 27 s on 8 vCPUs (AMD EPYC).", "RPBE single point of a molecule in the DFT code, with a search for lower electronic states (6 atoms): 17 s on 8 vCPUs (AMD EPYC).", "rev-vdW-DF2 single point, with a search for lower electronic states, 2 runs (78 atoms): 338 to 377 s each on 32 vCPUs (AMD EPYC 9755).", "RPBE single point, with a search for lower electronic states, 2 runs (78 atoms): 232 to 320 s each on 32 vCPUs (AMD EPYC 9755, Intel Xeon 6975P-C).", "rev-vdW-DF2 single points on 4 structures in the DFT code, with a search for lower electronic states (78 atoms): 1,265 s on 16 vCPUs (AMD EPYC).", "RPBE single points on 4 structures in the DFT code, with a search for lower electronic states (78 atoms): 2,183 s on 16 vCPUs (Intel Xeon 6975P-C).", "r²SCAN+rVV10 force constants by finite differences in the DFT code, 10 runs (72 to 78 atoms): 1,067 to 4,345 s each on 16 vCPUs (AMD EPYC, AMD EPYC 9755, Intel Xeon).", "r²SCAN+rVV10 force constants by finite differences in the DFT code (6 atoms): 182 s on 8 vCPUs (AMD EPYC).", "search for paths from an adatom's other sides with the learned potential PET-MAD and D3(BJ) (78 atoms): 737 s on 16 vCPUs (Intel Xeon).", "r²SCAN+rVV10 relaxation, with the learned potential PET-MAD choosing the steps, 4 runs (78 atoms): 899 to 1,864 s each on 32 vCPUs (AMD EPYC 9755, Intel Xeon 6975P-C, Intel Xeon Platinum 8259CL).", "r²SCAN+rVV10 single point, with a search for lower electronic states, 4 runs (78 atoms): 741 to 1,169 s each on 32 vCPUs (AMD EPYC 9755, Intel Xeon Platinum 8259CL).", "rev-vdW-DF2 single point, with a search for lower electronic states (78 atoms): 871 s on 16 vCPUs (Intel Xeon Platinum 8375C).", "RPBE single point, with a search for lower electronic states (78 atoms): 499 s on 16 vCPUs (Intel Xeon 6975P-C).", "relaxations with a learned potential, and not DFT (78 atoms): 1 s on one shared H100.", "r²SCAN+rVV10 rough relaxation of a proposed saddle across its mode in the DFT code, with the learned potential PET-MAD choosing the steps, 2 runs (78 atoms): 230 to 401 s each on 16 vCPUs (AMD EPYC 9755).", "r²SCAN+rVV10 rough relaxation of a proposed minimum in the DFT code, with the learned potential PET-MAD choosing the steps (78 atoms): 273 s on 16 vCPUs (AMD EPYC 9755).", "rev-vdW-DF2 single points on 4 structures in the DFT code, with a search for lower electronic states (78 atoms): 1,556 s on 32 vCPUs (AMD EPYC 9755).", "RPBE single points on 4 structures in the DFT code, with a search for lower electronic states (78 atoms): 1,249 s on 32 vCPUs (AMD EPYC 9755)."]}